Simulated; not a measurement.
{"formula": "Mo2Co5Ir", "space_group": "Amm2", "property": "magnetic ground state among collinear orders", "method": {"name": "r²SCAN", "program": "dft", "known_error": "On metals of V to Ni other than oxides and halides in our tests, it told rightly whether a magnet has a net moment or is an antiferromagnet in 82 of 96, made strong magnets' net moments 14% too large on average, and gave moments to 13 of 22 that have no magnetic order. Its competing phases and elements may have used any of our builds. Put on one zero, their energies agreed within 0.13 meV per atom in nine of ten, but about one magnetic run in fifty ended in another state."}, "notes": ["The moments are spins alone, and a site's is that within a sphere whose radius is about 0.4 of its atom's shortest bond.", "A label such as Mo1 counts that element's sites, in the structure's order.", "The values with spin–orbit coupling rest on a further run, with no atom moved and the spins started along c. All the others leave it out.", "r²SCAN puts the magnetic metals Cr, Fe and Co too low in energy beside many of their compounds, so one that has been made can seem unstable, most of all where that element is among its competing phases.", "Plain r²SCAN's moments in the antiferromagnetic metals that we tested were about right where the measured ones are large, but 1 to 2 μB too high where those are about 2 μB or less. Plain r²SCAN also gives moments, small or large, to many metals that have no magnetic order."], "caution": "Some of these results are doubtful; see the notes after them.", "structure": {"cell": {"a": 4.176, "b": 5.248, "c": 8.848}, "sites": [["Mo", "2a", 0, 0, 0], ["Mo", "2b", 0.5, 0, 0.3286], ["Co", "2a", 0, 0, 0.5001], ["Co", "4d", 0, 0.2475, 0.2409], ["Co", "4e", 0.5, 0.2446, 0.579], ["Ir", "2b", 0.5, 0, 0.8226]], "relaxed_in": "r²SCAN", "starting_structure": "a calculated one from the Open Quantum Materials Database"}, "values": {"magnetic_order": "antiferromagnetic", "kind_of_order_is_decided_in_this_method": true, "net_moment_μB_per_formula_unit": 0.0, "site_moments_μB": {"Mo1": [0.13, -0.13], "Mo2": [0.09, -0.09], "Co1": [1.38, -1.38], "Co2": [1.28, -1.28], "Co3": [1.28, -1.28], "Ir": [0.12, -0.12]}, "with_spin_orbit": {"sizes_of_spin_moments_μB": {"Co": {"from": 1.27, "to": 1.38}}}, "without_it_on_the_same_k_points": {"sizes_of_spin_moments_μB": {"Co": {"from": 1.27, "to": 1.38}}}, "list_of_orders": [{"order": "the ground state's order (spins opposed in none of the Co1–Co2 pairs at 2.52 Å, none of the Co2–Co3 pairs at 2.53 Å and all of the Co1–Co2 pairs at 2.63 Å)", "energy_meV_per_magnetic_atom": -18.7}, {"order": "spins opposed in all of the Co1–Co2 pairs at 2.52 Å, all of the Co2–Co3 pairs at 2.53 Å and none of the Co1–Co2 pairs at 2.63 Å", "energy_meV_per_magnetic_atom": -1.5}, {"order": "parallel spins (0.9 to 1.2 μB on Co)", "energy_meV_per_magnetic_atom": 0}]}, "ground_state": {"method": "r²SCAN", "program": "dft", "energy_above_hull_meV_per_atom": 107}, "notes_on_the_results": {"notes": ["By their coarse meshes of k-points, the list's energies can be several meV off.", "Spins are parallel out to 2.60 Å, and opposed in all of the Co1–Co2 pairs at 2.64 Å and in none of the Co2–Co2 pairs at 2.65 Å.", "This is the lowest state found from 22 collinear starts. The list's distances and energies, per Co, are from rougher runs with fewer k-points, on the structure relaxed from parallel spins. With the two compared states relaxed and with the full k-points, this state lies 23 meV per Co below parallel spins. The list leaves out further states, from +2.2 up."]}}